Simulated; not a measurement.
{"series": "Mg in conducting nitrides, on a metal's site", "what_changes": "the host", "about": "These values are gathered from the members' own records, and the series may have further members that aren't given here. A pair of members is compared in the methods that have both. The methods disagree on it if two put it in opposite orders, each by more than any stated margin, and it's otherwise too close to tell if one is within that margin. Signs are counted likewise. A percentage is null where the mean size is within the margin. Agreement between methods doesn't show that they're right.", "quantities": [{"quantity": "the solution energy from the guest's element, with the replaced atom going to its own pure element, in eV", "methods_and_checks": ["Calculated in the DFT code at 0 K, at r²SCAN's structures, which began from a learned potential's search. The other methods are single points. These solution energies haven't been checked against measurements."], "members": [{"member": "Ti₂AlN (Al site)", "r²SCAN": 1.2, "PBEsol": 1.16, "RPBE": 1.11, "optB86b-vdW": 1.16}, {"member": "Ti₂AlN (Ti site)", "r²SCAN": 1.96, "PBEsol": 2.06, "RPBE": 1.85, "optB86b-vdW": 1.93}, {"member": "ordered TiAlN₂ (Al site)", "r²SCAN": -0.29, "PBEsol": -0.03, "RPBE": -0.18, "optB86b-vdW": -0.14}, {"member": "ordered TiAlN₂ (Ti site)", "r²SCAN": 0.85, "PBEsol": 1.24, "RPBE": 0.93, "optB86b-vdW": 1.03}, {"member": "ordered Ti₂CN (Ti site)", "r²SCAN": 2.54, "PBEsol": 2.84, "RPBE": 2.53, "optB86b-vdW": 2.64}, {"member": "V₂N (V site)", "r²SCAN": 1.63, "PBEsol": 1.78, "RPBE": 1.6, "optB86b-vdW": 1.65}, {"member": "hexagonal VN (V site)", "note": "Its own record lists a doubt.", "r²SCAN": 3.01, "PBEsol": 3.38, "RPBE": 2.98, "optB86b-vdW": 3.16}, {"member": "ZrN (Zr site)", "r²SCAN": 1.18, "PBEsol": 1.59, "RPBE": 1.24, "optB86b-vdW": 1.4}, {"member": "Nb₂N (Nb site)", "r²SCAN": 1.14, "PBEsol": 1.28, "RPBE": 1.14, "optB86b-vdW": 1.21}, {"member": "Nb₄N₃ (Nb site)", "r²SCAN": 0.19, "PBEsol": 0.5, "RPBE": 0.25, "optB86b-vdW": 0.34}, {"member": "orthorhombic MoN (Mo site)", "note": "Its own record lists a doubt.", "r²SCAN": -0.76, "PBEsol": -0.54, "RPBE": -0.7, "optB86b-vdW": -0.67}, {"member": "tetragonal Mo₂N (Mo site)", "note": "Its own record lists a doubt.", "r²SCAN": -0.98, "PBEsol": -0.64, "RPBE": -0.87, "optB86b-vdW": -0.76}, {"member": "HfN (Hf site)", "r²SCAN": 0.58, "PBEsol": 1.04, "RPBE": 0.64, "optB86b-vdW": 0.84}, {"member": "Ta₂N (Ta site)", "r²SCAN": 1.03, "PBEsol": 1.17, "RPBE": 1.01, "optB86b-vdW": 1.08}, {"member": "Ta₄N₅ (Ta site)", "r²SCAN": -0.14, "PBEsol": 0.62, "RPBE": 0.15, "optB86b-vdW": 0.3}, {"member": "Ta₅N₆ (Ta site)", "note": "Its own record lists a doubt.", "r²SCAN": -1.54, "PBEsol": -0.86, "RPBE": -1.24, "optB86b-vdW": -1.13}, {"member": "ordered Ta₄N₃ (Ta site)", "note": "Its own record lists a doubt.", "r²SCAN": -0.27, "PBEsol": 0.15, "RPBE": -0.17, "optB86b-vdW": -0.05}, {"member": "ordered TiTaN₂ (Ta site)", "r²SCAN": -0.98, "PBEsol": -0.3, "RPBE": -0.67, "optB86b-vdW": -0.56}, {"member": "ordered TiTaN₂ (Ti site)", "r²SCAN": 0.62, "PBEsol": 1.11, "RPBE": 0.75, "optB86b-vdW": 0.91}, {"member": "ε-TaN (Ta site)", "note": "Its own record lists a doubt.", "r²SCAN": 0.47, "PBEsol": 0.67, "RPBE": 0.41, "optB86b-vdW": 0.51}, {"member": "θ-TaN (Ta site)", "r²SCAN": 2.48, "PBEsol": 2.48, "RPBE": 2.22, "optB86b-vdW": 2.37}, {"member": "NbO-type WN (W site)", "r²SCAN": 1.12, "PBEsol": 1.41, "RPBE": 1.16, "optB86b-vdW": 1.19}, {"member": "tetragonal W₂N (W site)", "note": "Its own record lists a doubt.", "r²SCAN": -1.02, "PBEsol": -0.83, "RPBE": -0.98, "optB86b-vdW": -0.9}], "agreement": {"margin": 0.05, "all methods": {"on_each_member's_sign": {"agree": 20, "disagree": 2, "too_close_to_tell": 1}, "on_each_pair's_order": {"agree": 234, "disagree": 6, "too_close_to_tell": 13}}, "PBEsol against r²SCAN": {"on_each_member's_sign": {"agree": 20, "disagree": 2, "too_close_to_tell": 1}, "on_each_pair's_order": {"agree": 234, "disagree": 6, "too_close_to_tell": 13}, "mean_difference": 0.316, "mean_absolute_difference_as_percent_of_the_mean_size": 28.3, "mean_absolute_difference_in_changes_between_members_as_percent_of_their_mean_size": 16.4}, "RPBE against r²SCAN": {"on_each_member's_sign": {"agree": 22, "disagree": 1}, "on_each_pair's_order": {"agree": 242, "disagree": 0, "too_close_to_tell": 11}, "mean_difference": 0.0496, "mean_absolute_difference_as_percent_of_the_mean_size": 9.1, "mean_absolute_difference_in_changes_between_members_as_percent_of_their_mean_size": 10.0}, "optB86b-vdW against r²SCAN": {"on_each_member's_sign": {"agree": 21, "disagree": 1, "too_close_to_tell": 1}, "on_each_pair's_order": {"agree": 240, "disagree": 1, "too_close_to_tell": 12}, "mean_difference": 0.152, "mean_absolute_difference_as_percent_of_the_mean_size": 14.8, "mean_absolute_difference_in_changes_between_members_as_percent_of_their_mean_size": 11.5}}}, {"quantity": "the migration barrier of the guest and a vacancy as a pair, along the easiest direction, in eV"}, {"quantity": "the activation energy at a fixed concentration of vacancies, in eV"}, {"quantity": "the binding energy of the lowest pair of the guest and a vacancy, positive where they attract, in eV"}]}